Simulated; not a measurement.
{"formula": "BaPt2SnBi", "space_group": "P2_1/m", "property": "plasma frequency and Fermi velocity", "method": {"name": "r²SCAN+rVV10", "program": "The DFT code and BoltzTraP2 26.3.1", "known_error": "In our tests on 28 metals, its plasma frequencies missed the measured ones by 13% in the median and were mostly too high, most of all in the magnets Fe and FeSn, at 1.7 and 2.6 times the measured."}, "notes": ["BoltzTraP2 interpolated the bands from 1720 irreducible k-points. The sums over the Fermi surface are at 300 K, without spin–orbit coupling. The plasma frequency is Drude's, unscreened. All electrons are taken to have one mean free path λ, which isn't calculated. Correlations that make electrons heavier are left out."], "values": {"plasma_frequency_eV": 3.54, "rms_fermi_velocity_1e5_m_per_s": 5.2, "resistivity_times_mean_free_path_1e-16_ohm_m2": 22.9, "lowest_plasma_frequency_eV": 2.26, "highest_plasma_frequency_eV": 4.28, "resistivity_times_mean_free_path_along_best_axis_1e-16_ohm_m2": 16.3, "resistivity_times_mean_free_path_along_worst_axis_1e-16_ohm_m2": 51.9}, "structure": {"cell": {"a": 4.972, "b": 4.817, "c": 10.408, "beta": 92.81}, "sites": [["Ba", "2e", 0.2381, 0.25, 0.2439], ["Pt", "2e", 0.2666, 0.25, 0.6379], ["Pt", "2e", 0.8193, 0.25, 0.0033], ["Sn", "2e", 0.3054, 0.25, 0.8952], ["Bi", "2e", 0.7535, 0.25, 0.5015]], "relaxed_in": "r²SCAN+rVV10", "starting_structure": "a calculated one from the Open Quantum Materials Database"}, "ground_state": {"method": "r²SCAN+rVV10", "program": "dft", "energy_above_hull_meV_per_atom": 0, "magnetic_order": "none"}, "notes_on_the_results": {"notes": ["The plasma frequency is 4.28 eV along b, 3.78 at 2° from the normal to the bc plane and 2.26 at 2° from c, with a root mean square of 3.54. On their own k-mesh, these sums have 0.44 states per eV and atom at the Fermi level.", "The resistivity times λ is 16.3 × 10⁻¹⁶ Ω m² along b, 20.0 at 5° from the normal to the bc plane and 51.9 at 5° from c, with a harmonic mean of 22.9."]}, "run_times": {"this_property": ["r²SCAN+rVV10 single point with band energies, 8 runs (10 atoms, 180 k-points): from 15 s (bands at 88 k-points) to 35 s (bands at 860 k-points) on 16 vCPUs (AMD EPYC), summing to 3.2 min.", "BoltzTraP2, band interpolation and Boltzmann transport, 4 runs (10 atoms): from 5 s (5 bands, 88 irreducible k-points) to 15 s (6 bands, 1,720 irreducible k-points) on 4 vCPUs (AMD EPYC), summing to 31 s.", "Together these used 53 vCPU-minutes."]}}